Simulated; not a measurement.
{"series": "Wet etching of Si(OH)₃–NH₂, with 1 further water molecule", "what_changes": "the etchant", "about": "These values are gathered from the members' own records, and the series may have further members that aren't given here. A pair of members is compared in the methods that have both. The methods disagree on it if two put it in opposite orders, each by more than any stated margin, and it's otherwise too close to tell if one is within that margin. Signs are counted likewise. A percentage is null where the mean size is within the margin. Agreement between methods doesn't show that they're right.", "quantities": [{"quantity": "the free-energy barrier at 25 °C, in kJ/mol, as the largest rise from the separate reactants, their complex or an intermediate", "methods_and_checks": ["Each cluster is a free molecule, whose name gives the bond that breaks after a dash, or as atoms 1 and 2 of its SMILES, and one step's rate isn't a film's etch rate. The functionals' values are def2-TZVPD single points by PySCF 2.15.1, in SMD water unless another continuum is named, on B3LYP-D4's structures, which a learned potential proposed, and with B3LYP-D4's vibrations. Any CCSD(T) is Psi4 1.11's DLPNO, with MP2's correction to the basis limit and ωB97M-V's solvation. The separate reactants are the cluster alone, and the etchant with its waters, each at 1 mol/L but for water, which is pure. Every method's barrier is along the path whose top is the lowest found by ωB97M-V, though it may start from a minimum beside that path, and every method's highest free energy is on that same path, which needn't be the lowest by the other methods. These calculations missed their check against measurements. ωB97M-V's barriers are 13 kJ/mol (17%) off on average for molecules in water, and order 49 of 53 clearly different pairs rightly, but its differences are about as far off as the measured ones are large. Against films' etch rates it's 27 kJ/mol (30%) off for Si, Ge and their compounds, and 44 (54%) too low for metals' oxides. It orders only 24 of 35 clear pairs of films rightly, and wrongly makes nitride faster than silica in dilute HF, and Ge slower than Si in H₂O₂.", {"for": ["OH⁻", "H₃O⁺ (hydrolysis)", "F⁻", "HF₂⁻"], "about": "The continuum alone hydrates a small ion too weakly, so with few waters the separate reactants lie too high, by tens of kJ/mol where there are none, and the levels above them are too low. The barrier can still be much higher, with so little water to carry a proton or hydrate the group that leaves."}, {"for": ["OH⁻", "H₃O⁺ (hydrolysis)"], "about": "Water's own path also runs in such a bath, so a barrier above water's doesn't mean that this etchant slows the step."}], "members": [{"member": "water", "note": "Associative.", "ωB97M-V": 67.7, "PBE0-D3(BJ)": 59.2, "r²SCAN-D4": 47.7, "LC-ωPBE-D3(BJ)": 64.4, "CCSD(T)": 76.0, "ωB97M-V in C-PCM": 72.3}, {"member": "OH⁻", "note": "Associative.", "ωB97M-V": 46.7, "PBE0-D3(BJ)": 52.8, "r²SCAN-D4": 47.9, "LC-ωPBE-D3(BJ)": 49.8, "CCSD(T)": 50.6, "ωB97M-V in C-PCM": 39.2}, {"member": "H₃O⁺ (hydrolysis)", "note": "Associative.", "ωB97M-V": 36.1, "PBE0-D3(BJ)": 41.2, "r²SCAN-D4": 36.0, "LC-ωPBE-D3(BJ)": 41.0, "CCSD(T)": 39.6, "ωB97M-V in C-PCM": 44.7}, {"member": "HF", "note": "Associative. Its record lists a doubt.", "ωB97M-V": 31.1, "PBE0-D3(BJ)": 28.1, "r²SCAN-D4": 22.5, "LC-ωPBE-D3(BJ)": 30.5, "CCSD(T)": 39.8, "ωB97M-V in C-PCM": 33.7}, {"member": "F⁻", "note": "Associative.", "ωB97M-V": 24.7, "PBE0-D3(BJ)": 27.7, "r²SCAN-D4": 23.9, "LC-ωPBE-D3(BJ)": 25.1, "CCSD(T)": 23.3, "ωB97M-V in C-PCM": 31.6}, {"member": "HF₂⁻", "note": "Associative.", "ωB97M-V": 47.1, "PBE0-D3(BJ)": 53.2, "LC-ωPBE-D3(BJ)": 56.6, "CCSD(T)": 49.8, "ωB97M-V in C-PCM": 52.9}, {"member": "H₃PO₄", "note": "Associative.", "ωB97M-V": 25.8, "PBE0-D3(BJ)": 25.3, "r²SCAN-D4": 25.2, "LC-ωPBE-D3(BJ)": 29.8, "CCSD(T)": 26.5, "ωB97M-V in C-PCM": 17.7}]}, {"quantity": "the path's highest free energy above the separate reactants at 25 °C, in kJ/mol", "methods_and_checks": ["Each cluster is a free molecule, whose name gives the bond that breaks after a dash, or as atoms 1 and 2 of its SMILES, and one step's rate isn't a film's etch rate. The functionals' values are def2-TZVPD single points by PySCF 2.15.1, in SMD water unless another continuum is named, on B3LYP-D4's structures, which a learned potential proposed, and with B3LYP-D4's vibrations. Any CCSD(T) is Psi4 1.11's DLPNO, with MP2's correction to the basis limit and ωB97M-V's solvation. The separate reactants are the cluster alone, and the etchant with its waters, each at 1 mol/L but for water, which is pure. Every method's barrier is along the path whose top is the lowest found by ωB97M-V, though it may start from a minimum beside that path, and every method's highest free energy is on that same path, which needn't be the lowest by the other methods. These calculations missed their check against measurements. ωB97M-V's barriers are 13 kJ/mol (17%) off on average for molecules in water, and order 49 of 53 clearly different pairs rightly, but its differences are about as far off as the measured ones are large. Against films' etch rates it's 27 kJ/mol (30%) off for Si, Ge and their compounds, and 44 (54%) too low for metals' oxides. It orders only 24 of 35 clear pairs of films rightly, and wrongly makes nitride faster than silica in dilute HF, and Ge slower than Si in H₂O₂.", {"for": ["OH⁻", "H₃O⁺ (hydrolysis)", "F⁻", "HF₂⁻"], "about": "The continuum alone hydrates a small ion too weakly, so with few waters the separate reactants lie too high, by tens of kJ/mol where there are none, and the levels above them are too low. The barrier can still be much higher, with so little water to carry a proton or hydrate the group that leaves."}, {"for": ["OH⁻", "H₃O⁺ (hydrolysis)"], "about": "Water's own path also runs in such a bath, so a barrier above water's doesn't mean that this etchant slows the step."}], "members": [{"member": "water", "ωB97M-V": 67.7, "PBE0-D3(BJ)": 59.2, "r²SCAN-D4": 47.7, "LC-ωPBE-D3(BJ)": 64.4, "CCSD(T)": 76.0, "ωB97M-V in C-PCM": 72.3}, {"member": "OH⁻", "ωB97M-V": 28.1, "PBE0-D3(BJ)": 30.8, "r²SCAN-D4": 24.5, "LC-ωPBE-D3(BJ)": 34.5, "CCSD(T)": 29.9, "ωB97M-V in C-PCM": 12.3}, {"member": "H₃O⁺ (hydrolysis)", "ωB97M-V": 6.3, "PBE0-D3(BJ)": 9.3, "r²SCAN-D4": 5.8, "LC-ωPBE-D3(BJ)": 11.2, "CCSD(T)": 6.5, "ωB97M-V in C-PCM": 1.5}, {"member": "HF", "ωB97M-V": 31.1, "PBE0-D3(BJ)": 28.1, "r²SCAN-D4": 19.2, "LC-ωPBE-D3(BJ)": 30.5, "CCSD(T)": 39.8, "ωB97M-V in C-PCM": 33.7}, {"member": "F⁻", "ωB97M-V": 15.3, "PBE0-D3(BJ)": 14.6, "r²SCAN-D4": 6.2, "LC-ωPBE-D3(BJ)": 19.6, "CCSD(T)": 13.4, "ωB97M-V in C-PCM": 19.3}, {"member": "HF₂⁻", "ωB97M-V": 47.1, "PBE0-D3(BJ)": 53.2, "LC-ωPBE-D3(BJ)": 56.6, "CCSD(T)": 49.8, "ωB97M-V in C-PCM": 52.9}, {"member": "H₃PO₄", "ωB97M-V": -5.5, "PBE0-D3(BJ)": -9.1, "r²SCAN-D4": -14.2, "LC-ωPBE-D3(BJ)": -5.2, "CCSD(T)": -2.1, "ωB97M-V in C-PCM": -1.7}]}, {"quantity": "the free energy of the whole reaction with the neutral reagent, between separate molecules with no explicit water at 25 °C, in kJ/mol", "methods_and_checks": ["Each cluster is a free molecule, whose name gives the bond that breaks after a dash, or as atoms 1 and 2 of its SMILES, and one step's rate isn't a film's etch rate. The functionals' values are def2-TZVPD single points by PySCF 2.15.1, in SMD water unless another continuum is named, on B3LYP-D4's structures, which a learned potential proposed, and with B3LYP-D4's vibrations. Any CCSD(T) is Psi4 1.11's DLPNO, with MP2's correction to the basis limit and ωB97M-V's solvation. The separate reactants are the cluster alone, and the etchant with its waters, each at 1 mol/L but for water, which is pure.", "Against eight measured equilibria, ωB97M-V's net reactions are 28 kJ/mol (109%) too favourable for the four in which HF replaces a borate's OH, and 6 (47%) off on average for the rest.", {"for": ["HF"], "about": "Against the NBS tables (Wagman et al., J. Phys. Chem. Ref. Data 11, Suppl. 2, 1982), ωB97M-V in SMD hydrates a lone HF 14 kJ/mol (43%) too weakly, and a water 4 kJ/mol (16%) too strongly, which by itself makes the side with HF too high."}], "members": [{"member": "water", "ωB97M-V": -44.4, "PBE0-D3(BJ)": -42.2, "r²SCAN-D4": -47.3, "LC-ωPBE-D3(BJ)": -41.1, "CCSD(T)": -44.9, "ωB97M-V in C-PCM": -50.0}, {"member": "HF", "ωB97M-V": -78.5, "PBE0-D3(BJ)": -75.1, "r²SCAN-D4": -83.5, "LC-ωPBE-D3(BJ)": -74.2, "CCSD(T)": -80.0, "ωB97M-V in C-PCM": -81.8}, {"member": "H₃PO₄", "ωB97M-V": -37.0, "PBE0-D3(BJ)": -35.3, "r²SCAN-D4": -38.9, "LC-ωPBE-D3(BJ)": -35.6, "CCSD(T)": -39.1, "ωB97M-V in C-PCM": -44.4}], "agreement": {"margin": 4.0, "all methods": {"on_each_member's_sign": {"agree": 3, "disagree": 0}, "on_each_pair's_order": {"agree": 3, "disagree": 0}}, "PBE0-D3(BJ) against ωB97M-V": {"on_each_member's_sign": {"agree": 3, "disagree": 0}, "on_each_pair's_order": {"agree": 3, "disagree": 0}, "mean_difference": 2.43, "mean_absolute_difference_as_percent_of_the_mean_size": 4.6, "mean_absolute_difference_in_changes_between_members_as_percent_of_their_mean_size": 4.1}, "r²SCAN-D4 against ωB97M-V": {"on_each_member's_sign": {"agree": 3, "disagree": 0}, "on_each_pair's_order": {"agree": 3, "disagree": 0}, "mean_difference": -3.27, "mean_absolute_difference_as_percent_of_the_mean_size": 6.1, "mean_absolute_difference_in_changes_between_members_as_percent_of_their_mean_size": 7.5}, "LC-ωPBE-D3(BJ) against ωB97M-V": {"on_each_member's_sign": {"agree": 3, "disagree": 0}, "on_each_pair's_order": {"agree": 3, "disagree": 0}, "mean_difference": 3.0, "mean_absolute_difference_as_percent_of_the_mean_size": 5.6, "mean_absolute_difference_in_changes_between_members_as_percent_of_their_mean_size": 7.0}, "CCSD(T) against ωB97M-V": {"on_each_member's_sign": {"agree": 3, "disagree": 0}, "on_each_pair's_order": {"agree": 3, "disagree": 0}, "mean_difference": -1.37, "mean_absolute_difference_as_percent_of_the_mean_size": 2.6, "mean_absolute_difference_in_changes_between_members_as_percent_of_their_mean_size": 3.9}, "ωB97M-V in C-PCM against ωB97M-V": {"on_each_member's_sign": {"agree": 3, "disagree": 0}, "on_each_pair's_order": {"agree": 3, "disagree": 0}, "mean_difference": -5.43, "mean_absolute_difference_as_percent_of_the_mean_size": 10.2, "mean_absolute_difference_in_changes_between_members_as_percent_of_their_mean_size": 9.9}}}]}